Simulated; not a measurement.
{"series": "β-Hydride elimination from NHEt in MCl3(NHEt), in the gas", "what_changes": "the central atom, M", "about": "These values are gathered from the members' own records, and the series may have further members that aren't given here. A pair of members is compared in the methods that have both. The methods disagree on it if two put it in opposite orders, each by more than any stated margin, and it's otherwise too close to tell if one is within that margin. Signs are counted likewise. A percentage is null where the mean size is within the margin. Agreement between methods doesn't show that they're right.", "quantities": [{"quantity": "the reaction's enthalpy at 298 K, in kJ/mol", "methods_and_checks": ["Single points, in Gaussian bases, on PBE0-D3(BJ) structures, with shared vibrational and spin–orbit terms. CCSD(T) is in a triple-zeta basis, with MP2's correction to quadruple zeta. A member may never have been made. The check that follows covers only the members that are marked as within it. On 16 measured enthalpies of reductive elimination (of H2, CH4, SiH4 or a halogen, mostly from groups 13 and 14), ωB97M-V is off by a mean of 11 kJ/mol (3.7%), and passes the marks that were set beforehand."], "members": [{"member": "TiCl3(NHEt)", "ωB97M-V": 211.2, "PBE0-D3(BJ)": 231.2, "r²SCAN-D4": 231.3, "ωB97M(2)": 226.7, "CCSD(T)": 224.5}, {"member": "ZrCl3(NHEt)", "ωB97M-V": 218.4, "PBE0-D3(BJ)": 232.1, "r²SCAN-D4": 228.2, "ωB97M(2)": 225.4, "CCSD(T)": 222.0}, {"member": "HfCl3(NHEt)", "ωB97M-V": 215.9, "PBE0-D3(BJ)": 228.8, "r²SCAN-D4": 226.1, "ωB97M(2)": 223.6, "CCSD(T)": 222.8}, {"member": "SiCl3(NHEt)", "ωB97M-V": 165.6, "PBE0-D3(BJ)": 172.8, "r²SCAN-D4": 165.9, "ωB97M(2)": 165.3, "CCSD(T)": 161.7}, {"member": "GeCl3(NHEt)", "ωB97M-V": 110.1, "PBE0-D3(BJ)": 119.1, "r²SCAN-D4": 113.1, "ωB97M(2)": 114.4, "CCSD(T)": 112.0}, {"member": "SnCl3(NHEt)", "ωB97M-V": 93.7, "PBE0-D3(BJ)": 102.7, "r²SCAN-D4": 98.4, "ωB97M(2)": 98.0, "CCSD(T)": 96.2}], "agreement": {"margin": 4.0, "all methods": {"on_each_member's_sign": {"agree": 6, "disagree": 0}, "on_each_pair's_order": {"agree": 12, "disagree": 1, "too_close_to_tell": 2}}, "PBE0-D3(BJ) against ωB97M-V": {"on_each_member's_sign": {"agree": 6, "disagree": 0}, "on_each_pair's_order": {"agree": 12, "disagree": 0, "too_close_to_tell": 3}, "mean_difference": 12.0, "mean_absolute_difference_as_percent_of_the_mean_size": 7.1, "mean_absolute_difference_in_changes_between_members_as_percent_of_their_mean_size": 8.3}, "r²SCAN-D4 against ωB97M-V": {"on_each_member's_sign": {"agree": 6, "disagree": 0}, "on_each_pair's_order": {"agree": 12, "disagree": 1, "too_close_to_tell": 2}, "mean_difference": 8.02, "mean_absolute_difference_as_percent_of_the_mean_size": 4.7, "mean_absolute_difference_in_changes_between_members_as_percent_of_their_mean_size": 12.7}, "ωB97M(2) against ωB97M-V": {"on_each_member's_sign": {"agree": 6, "disagree": 0}, "on_each_pair's_order": {"agree": 12, "disagree": 0, "too_close_to_tell": 3}, "mean_difference": 6.42, "mean_absolute_difference_as_percent_of_the_mean_size": 3.9, "mean_absolute_difference_in_changes_between_members_as_percent_of_their_mean_size": 9.3}, "CCSD(T) against ωB97M-V": {"on_each_member's_sign": {"agree": 6, "disagree": 0}, "on_each_pair's_order": {"agree": 12, "disagree": 0, "too_close_to_tell": 3}, "mean_difference": 4.05, "mean_absolute_difference_as_percent_of_the_mean_size": 3.2, "mean_absolute_difference_in_changes_between_members_as_percent_of_their_mean_size": 10.3}}}, {"quantity": "the saddle point's enthalpy over the separate reactants at 298 K, in kJ/mol", "methods_and_checks": ["Single points, in Gaussian bases, on PBE0-D3(BJ) structures, with shared vibrational and spin–orbit terms. CCSD(T) is in a triple-zeta basis, with MP2's correction to quadruple zeta. A member may never have been made. The check that follows covers only the members that are marked as within it. A check on 9 measured activation energies (of β-hydride elimination from alkyls of B, Al and Ga, and of the decay of SiH4, Si2H6 and GeH4) missed its marks, as only 5 gave a saddle in PBE0. With ωB97M-V added for such saddles, 9 of the same cases give one, and ωB97M-V is off by a mean of 10 kJ/mol (6.3%), and most on Si2H6, whose saddle lies under its products. Its changes between like molecules are 83% off, and too few are clear for a verdict."], "members": [{"member": "TiCl3(NHEt)", "note": "In enthalpy the saddle lies below the separate products, so parting those takes more than this barrier.", "ωB97M-V": 180.0, "PBE0-D3(BJ)": 187.1, "r²SCAN-D4": 185.1, "ωB97M(2)": 189.3, "CCSD(T)": 186.6}, {"member": "ZrCl3(NHEt)", "note": "In enthalpy the saddle lies below the separate products, so parting those takes more than this barrier.", "ωB97M-V": 158.8, "PBE0-D3(BJ)": 164.4, "r²SCAN-D4": 157.9, "ωB97M(2)": 164.0, "CCSD(T)": 163.0}, {"member": "HfCl3(NHEt)", "note": "In enthalpy the saddle lies below the separate products, so parting those takes more than this barrier.", "ωB97M-V": 162.7, "PBE0-D3(BJ)": 166.7, "r²SCAN-D4": 161.4, "ωB97M(2)": 166.1, "CCSD(T)": 169.3}, {"member": "SiCl3(NHEt)", "ωB97M-V": 297.2, "PBE0-D3(BJ)": 286.7, "r²SCAN-D4": 278.6, "ωB97M(2)": 303.2, "CCSD(T)": 305.2}, {"member": "GeCl3(NHEt)", "ωB97M-V": 282.8, "PBE0-D3(BJ)": 272.5, "r²SCAN-D4": 260.9, "ωB97M(2)": 290.2, "CCSD(T)": 292.1}, {"member": "SnCl3(NHEt)", "ωB97M-V": 226.0, "PBE0-D3(BJ)": 217.6, "r²SCAN-D4": 204.4, "ωB97M(2)": 230.7, "CCSD(T)": 232.1}], "agreement": {"margin": 4.0, "all methods": {"on_each_member's_sign": {"agree": 6, "disagree": 0}, "on_each_pair's_order": {"agree": 14, "disagree": 0, "too_close_to_tell": 1}}, "PBE0-D3(BJ) against ωB97M-V": {"on_each_member's_sign": {"agree": 6, "disagree": 0}, "on_each_pair's_order": {"agree": 14, "disagree": 0, "too_close_to_tell": 1}, "mean_difference": -2.08, "mean_absolute_difference_as_percent_of_the_mean_size": 3.5, "mean_absolute_difference_in_changes_between_members_as_percent_of_their_mean_size": 13.5}, "r²SCAN-D4 against ωB97M-V": {"on_each_member's_sign": {"agree": 6, "disagree": 0}, "on_each_pair's_order": {"agree": 14, "disagree": 0, "too_close_to_tell": 1}, "mean_difference": -9.87, "mean_absolute_difference_as_percent_of_the_mean_size": 5.3, "mean_absolute_difference_in_changes_between_members_as_percent_of_their_mean_size": 19.5}, "ωB97M(2) against ωB97M-V": {"on_each_member's_sign": {"agree": 6, "disagree": 0}, "on_each_pair's_order": {"agree": 14, "disagree": 0, "too_close_to_tell": 1}, "mean_difference": 6.0, "mean_absolute_difference_as_percent_of_the_mean_size": 2.8, "mean_absolute_difference_in_changes_between_members_as_percent_of_their_mean_size": 3.5}, "CCSD(T) against ωB97M-V": {"on_each_member's_sign": {"agree": 6, "disagree": 0}, "on_each_pair's_order": {"agree": 14, "disagree": 0, "too_close_to_tell": 1}, "mean_difference": 6.8, "mean_absolute_difference_as_percent_of_the_mean_size": 3.1, "mean_absolute_difference_in_changes_between_members_as_percent_of_their_mean_size": 2.8}}}]}